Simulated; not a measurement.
{"formula": "CsNiCl3", "space_group": "P6_3/mmc", "property": "electric field gradients and quadrupole couplings", "method": {"name": "r²SCAN+U+rVV10 (U = 2.4 eV on Ni)", "program": "our DFT code", "known_error": "In our tests on 74 crystals, none a known magnet or with a U, 83 quadrupole couplings lay typically 10% from the measured ones, but small ones can be far off, and in four salts with nearly degenerate d orbitals Fe's Mössbauer splittings were mostly 1.6 to 3 times too large."}, "notes": ["The gradients are for atoms at rest. Vzz is the tensor's principal value of largest size. A coupling is the size of eQVzz/h, for the isotope's tabulated quadrupole moment Q (Stone, IAEA, INDC(NDS)-0833, 2021).", "The gradient at Ni is less sure than the known error says. In our repeats of gradients over 0.3 × 10²¹ V/m² that passed our other checks, our DFT code's and VASP's sizes differed by over a quarter at 17 of 48 sites of Ni and 12 of 44 of Ir, against 4% of all others.", "The gradients are those of the magnetic state, whose order, uneven filling of the orbitals or slight distortion can give a site a gradient or an asymmetry that the structure's symmetry forbids. Where it makes a site's atoms differ, the largest is given. An NQR line leaves out the hyperfine field of that order, which would split it.", "The remaining notes are on the crystal's structure and ground state.", "In our tests on five chlorides and bromides, the gap in r²SCAN with a U was up to 1.5 eV too narrow.", "r²SCAN+U+rVV10 can choose the wrong magnetic order, or give one to a crystal that really has none."], "structure": {"cell": {"a": 7.114, "c": 5.914}, "sites": [["Cs", "2c", "1/3", "2/3", 0.25], ["Ni", "2a", 0, 0, 0], ["Cl", "6h", 0.845, 0.69, 0.25]], "relaxed_in": "r²SCAN+U+rVV10 (U = 2.4 eV on Ni)", "starting_structure": "a measured one from the Crystallography Open Database"}, "values": {"sites": {"Cs": {"Vzz_1e21_V_per_m2": 4.02, "asymmetry": 0.0, "isotope": "133Cs", "quadrupole_coupling_size_MHz": 0.334, "highest_NQR_line_MHz": 0.072}, "Ni": {"Vzz_1e21_V_per_m2": 0.185, "asymmetry": 0.01, "isotope": "61Ni", "quadrupole_coupling_size_MHz": 0.725, "highest_NQR_line_MHz": 0.362}, "Cl": {"Vzz_1e21_V_per_m2": -8.49, "asymmetry": 0.44, "Vzz_axis": "at right angles to c", "isotope": "35Cl", "quadrupole_coupling_size_MHz": 16.8, "highest_NQR_line_MHz": 8.66}}}, "ground_state": {"method": "r²SCAN+U+rVV10", "program": "our DFT code", "energy_above_hull_meV_per_atom": 0, "magnetic_order": "antiferromagnetic"}, "notes_on_the_results": {"notes": ["By Löwdin's projections, Cl's p orbital along the axis of Vzz holds 1.90 electrons, and the two across it 1.81 each on average. These counts move charge from anions to cations, so they compare only between sites with like neighbours, and to about 0.03 electron. In our tests an imbalance of under 0.2 electron followed the gradient poorly."]}, "run_times": {"this_property": ["Our DFT code, r²SCAN+U+rVV10 single point with electric field gradients (20 atoms, 126 k-points, spin-polarised): 25 s on 16 vCPUs (AMD EPYC).", "Our DFT code, r²SCAN+U+rVV10 single point (20 atoms, 126 k-points, spin-polarised): 41 s on 16 vCPUs (AMD EPYC).", "Together these used 18 vCPU-minutes."]}}